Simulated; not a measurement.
{"material": "amorphous SiO₂/largely crystalline HfO₂ with an oxide layer of Al, at 3.6×10¹⁴ cations/cm²", "family": "thinner and thicker dipole layers between amorphous silica and largely crystalline hafnia", "design": {"dopant": "Al", "codopant": null, "share": 50, "cations": 4}, "added_cations_1e14_per_cm2": {"Al": 3.63}, "method": "Learned potentials made this structure. NEP89 quenched the two films, and PET-MAD relaxed them, and then, with every mass set to 25 u, melted the middle of the stack at 5000 K, held it at 3200 K for 4.5 ps, cooled it to 1400 K in 9 ps and then to 100 K, and relaxed it. r²SCAN at 500 eV (PAW, Γ point, dipole correction) then relaxed it for up to 12 steps, towards 0.12 eV/Å. Atoms tagged 0 stayed where the potentials put them, and those tagged 2 moved as one body. The undoped stacks' and crystalline oxides' values were calculated beforehand in the DFT code, with the same PAW files. A threshold shift is the vacuum step of a blank, which is the same stack with a layer of HfO₂, less this stack's. The blank's layer has as many cations as this one. What HSE06 adds to the blank is taken from a blank with eight. No cell was tested for whether bonds still join the silica to the hafnia.", "check_against_measurements": "At this dose the method failed its check. With La, Al and Y, mean shifts from the blank were 0.165 V off, where predicting no shift gives 0.166, though the three came out in the measured order. From the stack with no layer, which wasn't the check's zero, they were 0.05 V off. The measured values were interpolated or scaled from other doses, and the other elements and quantities are unchecked at this one. Measured with Al alone, in other stacks: +40 mV for each 10¹⁴/cm² (Suarez-Segovia et al., IEEE Electron Device Letters), and +0.12 V for 0.56 nm of its oxide (Zheng et al., IEEE Transactions on Electron Devices, 2022).", "limits": "There is no silicon channel, gate metal or fixed charge, and the layer was put at the interface by hand. The potentials have no explicit long-range electrostatics. PET-MAD's energies favour large dipoles more than r²SCAN's do, so it probably exaggerates differences between layers. The slab's free faces can set its gap. The melt's height is fixed by an assumed volume for each oxide, which the added thickness mostly repeats.", "note": "This is one small glass. Its step scatters from glass to glass by 0.6 to 1.2 V, depending on the layer, so only the mean of many is a prediction. A state's shares are as the DFT code divides it among the atoms, and another division would give other shares.", "zero_of_the_shifts": "The blank only adds HfO₂ to HfO₂, which should shift nothing, yet its vacuum step lies 0.21 ± 0.05 V from that of the stack with no layer, for an unknown cause. So the zero of these shifts is unsure by about that much, and those from the blank were mostly more negative than the measured ones.", "threshold_shift_of_all_cells_V": {"mean": 0.254, "standard_error": 0.081, "cells": 128, "mean_from_the_stack_with_no_layer": 0.468}, "r2SCAN": {"vacuum_step_hafnia_less_silica_eV": -1.525, "slab_gap_eV": 4.097, "highest_filled_state_shares": {"O": 0.94, "Si": 0.0, "Hf": 0.04, "Al": 0.02}, "lowest_empty_state_shares": {"O": 0.39, "Si": 0.0, "Hf": 0.61, "Al": 0.0}, "threshold_shift_V": 0.764, "largest_force_left_eV_per_angstrom": 0.048, "dopants": {"Al": {"effective_coordination_number": 3.89, "oxygen_bond_angstrom": 1.805, "share_of_its_oxygens_on_Si": 0.29, "share_of_its_oxygens_on_Hf": 0.79}}, "Si_O_Si_bridges": 45, "oxygens_on_one_Si": 6, "O_O_bonds": 0}, "structure_from_the_learned_potentials": {"cell_angstrom": [10.5, 10.5, 28.0], "elements": "O Si O O O Si Si Si Si O O Si O O Si O O Si O O O Si O O O O O Si Si Si O O O O O Si O Si O Si O O O Si Si O O O Si Si O O Si O Si O O O O O O Si O O Si O O O O O O Si Hf O O Hf O Hf O Hf O O Hf O Hf O O O O O Hf Hf Hf O O Hf O O O Hf O Hf O Hf O O O O Hf Hf Hf Hf O Hf O O O Hf O O O O O Hf O Hf O O O O Hf O O O O Hf O O O O O Hf O O Al O O O O Al Al Al O O", "tags": "0001011010000111101011011110001101000101110000011001111010000110010101112222112111222211111122212211222211112211122221122121221111122111212222111111111111", "positions_angstrom": [[9.705, 2.914, 5.519], [5.353, 4.503, 6.93], [2.316, 9.972, 6.043], [5.858, 3.816, 10.887], [0.91, 6.389, 7.859], [9.805, 6.874, 13.936], [6.043, 0.128, 11.592], [0.956, 6.766, 6.26], [1.786, 7.131, 11.933], [6.154, 0.969, 8.125], [7.594, 1.298, 5.957], [10.492, 2.656, 8.669], [0.578, 3.699, 7.574], [8.271, 8.372, 10.517], [4.705, 2.676, 11.082], [1.546, 7.231, 10.313], [1.968, 10.217, 10.651], [9.18, 1.547, 6.295], [5.279, 10.062, 10.279], [6.654, 5.392, 6.55], [0.694, 4.28, 11.748], [2.15, 10.054, 12.272], [1.204, 1.643, 9.047], [0.812, 10.275, 13.168], [9.591, 0.196, 15.165], [5.444, 1.583, 12.054], [8.636, 4.244, 12.384], [7.882, 5.614, 7.556], [3.874, 9.891, 6.58], [2.011, 6.292, 9.045], [0.357, 6.867, 12.705], [6.633, 6.242, 10.312], [5.508, 2.968, 6.412], [2.708, 5.805, 12.134], [10.183, 0.298, 5.946], [0.75, 9.684, 6.509], [4.953, 0.424, 5.877], [8.085, 6.912, 9.88], [9.308, 1.839, 7.894], [2.234, 4.487, 11.29], [9.973, 10.408, 10.306], [3.289, 3.307, 11.568], [0.666, 5.363, 5.437], [6.073, 1.426, 6.559], [3.725, 6.947, 6.742], [9.153, 5.271, 6.711], [5.13, 4.514, 8.551], [2.236, 4.819, 9.686], [9.668, 4.446, 11.143], [10.303, 4.247, 6.252], [4.221, 5.457, 6.285], [9.763, 3.32, 9.961], [0.887, 0.086, 9.508], [7.569, 0.398, 11.112], [6.295, 4.768, 9.668], [3.804, 10.355, 8.144], [8.951, 9.508, 12.734], [2.442, 7.147, 5.806], [4.506, 8.368, 6.505], [0.769, 9.697, 8.142], [0.193, 8.203, 6.043], [8.746, 9.799, 11.136], [5.923, 9.447, 12.634], [7.91, 7.113, 8.206], [4.909, 0.551, 9.094], [2.513, 8.464, 12.473], [7.689, 4.542, 8.777], [4.347, 1.936, 9.699], [3.37, 6.848, 8.339], [3.191, 0.633, 12.785], [9.285, 5.906, 10.421], [10.013, 9.751, 13.955], [1.025, 6.562, 22.125], [1.016, 2.56, 20.556], [1.024, 5.086, 20.741], [4.522, 1.308, 22.137], [9.808, 3.787, 18.884], [3.012, 10.19, 17.172], [2.774, 5.412, 22.557], [1.071, 2.625, 18.456], [6.598, 4.698, 14.896], [6.305, 8.828, 18.905], [6.272, 3.972, 21.031], [6.274, 0.16, 22.563], [1.021, 1.305, 22.136], [8.02, 10.339, 20.742], [10.072, 1.308, 18.14], [1.05, 6.386, 16.811], [7.704, 0.695, 17.463], [9.849, 6.477, 18.628], [6.468, 4.763, 17.028], [4.407, 2.463, 18.433], [8.023, 6.561, 22.127], [4.519, 7.809, 20.549], [1.022, 10.34, 20.735], [9.891, 5.161, 17.075], [2.771, 2.602, 22.511], [8.018, 2.562, 20.551], [1.079, 9.362, 16.987], [9.603, 10.124, 17.101], [6.275, 7.852, 22.504], [8.022, 1.31, 22.135], [4.524, 10.337, 20.748], [2.772, 3.97, 21.035], [5.968, 6.368, 18.268], [4.993, 0.768, 17.586], [2.776, 3.817, 18.911], [9.651, 5.469, 14.812], [6.272, 9.223, 21.032], [9.772, 9.226, 21.021], [6.242, 9.708, 17.039], [2.772, 5.184, 17.038], [2.6, 1.337, 18.3], [4.523, 6.556, 22.132], [2.766, 7.854, 22.502], [9.765, 2.606, 22.513], [8.018, 7.811, 20.542], [1.111, 7.778, 18.388], [2.649, 9.086, 18.997], [9.774, 5.417, 22.555], [4.522, 5.085, 20.742], [5.282, 6.313, 13.32], [9.773, 7.857, 22.492], [6.374, 7.846, 13.632], [4.519, 2.558, 20.552], [2.771, 9.223, 21.027], [3.054, 6.622, 18.405], [1.082, 3.83, 16.856], [9.789, 8.98, 18.896], [8.051, 6.075, 16.928], [8.003, 7.437, 18.453], [9.774, 0.162, 22.553], [6.273, 5.41, 22.555], [8.126, 8.736, 16.968], [6.177, 8.771, 15.286], [8.232, 2.364, 18.402], [2.768, 0.16, 22.556], [4.405, 8.712, 17.211], [8.022, 5.089, 20.74], [1.025, 7.811, 20.538], [6.27, 2.603, 22.506], [9.771, 3.974, 21.036], [6.372, 3.4, 18.779], [3.182, 0.743, 15.513], [4.6, 7.576, 18.64], [8.208, 3.602, 16.874], [3.801, 5.723, 15.517], [4.191, 3.267, 14.099], [10.098, 8.263, 14.692], [8.061, 4.978, 13.877], [3.606, 1.66, 14.121], [4.78, 4.918, 14.3], [4.563, 3.857, 17.038], [8.194, 6.802, 13.446]]}, "structure_after_r2SCAN": {"cell_angstrom": [10.5, 10.5, 28.0], "elements": "O Si O O O Si Si Si Si O O Si O O Si O O Si O O O Si O O O O O Si Si Si O O O O O Si O Si O Si O O O Si Si O O O Si Si O O Si O Si O O O O O O Si O O Si O O O O O O Si Hf O O Hf O Hf O Hf O O Hf O Hf O O O O O Hf Hf Hf O O Hf O O O Hf O Hf O Hf O O O O Hf Hf Hf Hf O Hf O O O Hf O O O O O Hf O Hf O O O O Hf O O O O Hf O O O O O Hf O O Al O O O O Al Al Al O O", "tags": "0001011010000111101011011110001101000101110000011001111010000110010101112222112111222211111122212211222211112211122221122121221111122111212222111111111111", "positions_angstrom": [[9.705, 2.914, 5.519], [5.353, 4.503, 6.93], [2.316, 9.972, 6.043], [5.931, 3.772, 10.88], [0.91, 6.389, 7.859], [10.277, 6.861, 13.946], [6.126, 0.072, 11.578], [0.956, 6.766, 6.26], [2.12, 7.211, 11.844], [6.154, 0.969, 8.125], [7.594, 1.298, 5.957], [10.492, 2.656, 8.669], [0.578, 3.699, 7.574], [8.261, 8.332, 10.619], [4.762, 2.674, 11.124], [1.638, 7.279, 10.283], [2.127, 10.245, 10.538], [9.18, 1.547, 6.295], [5.353, 10.056, 10.258], [6.654, 5.392, 6.55], [0.824, 4.405, 11.726], [2.358, 10.084, 12.149], [1.204, 1.643, 9.047], [0.938, 10.119, 12.918], [10.062, 0.218, 15.108], [5.499, 1.526, 12.104], [8.835, 4.186, 12.384], [7.882, 5.614, 7.556], [3.874, 9.891, 6.58], [2.011, 6.292, 9.045], [0.769, 6.969, 12.702], [6.651, 6.23, 10.305], [5.508, 2.968, 6.412], [3.004, 5.856, 11.976], [10.183, 0.298, 5.946], [0.75, 9.684, 6.509], [4.953, 0.424, 5.877], [8.104, 6.897, 9.881], [9.308, 1.839, 7.894], [2.362, 4.537, 11.253], [10.068, 10.327, 10.35], [3.351, 3.317, 11.576], [0.666, 5.363, 5.437], [6.073, 1.426, 6.559], [3.725, 6.947, 6.742], [9.153, 5.271, 6.711], [5.13, 4.514, 8.551], [2.27, 4.812, 9.643], [9.794, 4.479, 11.125], [10.303, 4.247, 6.252], [4.221, 5.457, 6.285], [9.834, 3.338, 9.969], [0.948, 0.08, 9.497], [7.66, 0.369, 11.142], [6.303, 4.758, 9.666], [3.804, 10.355, 8.144], [9.022, 9.451, 12.804], [2.442, 7.147, 5.806], [4.506, 8.368, 6.505], [0.769, 9.697, 8.142], [0.193, 8.203, 6.043], [8.832, 9.761, 11.18], [5.988, 9.444, 12.661], [7.91, 7.113, 8.206], [4.909, 0.551, 9.094], [2.895, 8.539, 12.31], [7.689, 4.542, 8.777], [4.379, 1.911, 9.761], [3.37, 6.848, 8.339], [3.238, 0.744, 12.744], [9.332, 5.922, 10.41], [10.256, 9.708, 13.898], [1.834, 6.499, 22.022], [1.826, 2.496, 20.454], [1.834, 5.022, 20.638], [5.332, 1.245, 22.035], [10.596, 3.739, 18.791], [3.828, 10.133, 16.958], [3.583, 5.348, 22.454], [1.855, 2.568, 18.349], [7.164, 4.625, 14.928], [7.062, 8.783, 18.814], [7.081, 3.908, 20.928], [7.084, 0.096, 22.461], [1.83, 1.241, 22.034], [8.83, 10.275, 20.64], [10.861, 1.273, 17.986], [1.777, 6.349, 16.735], [8.481, 0.619, 17.464], [10.6, 6.443, 18.547], [7.213, 4.699, 17.006], [5.176, 2.407, 18.322], [8.832, 6.497, 22.025], [5.328, 7.745, 20.447], [1.832, 10.277, 20.633], [10.632, 5.111, 17.016], [3.58, 2.538, 22.409], [8.827, 2.498, 20.449], [1.866, 9.33, 16.849], [10.376, 10.064, 17.012], [7.084, 7.788, 22.402], [8.831, 1.246, 22.033], [5.333, 10.273, 20.646], [3.582, 3.906, 20.933], [6.713, 6.334, 18.204], [5.775, 0.714, 17.494], [3.551, 3.748, 18.824], [10.223, 5.426, 14.754], [7.082, 9.16, 20.93], [10.581, 9.162, 20.919], [7.033, 9.675, 16.938], [3.485, 5.131, 16.961], [3.371, 1.31, 18.039], [5.332, 6.492, 22.03], [3.576, 7.79, 22.4], [10.574, 2.542, 22.411], [8.828, 7.748, 20.44], [1.898, 7.754, 18.281], [3.495, 9.034, 18.867], [10.583, 5.353, 22.452], [5.331, 5.021, 20.639], [5.957, 6.285, 13.318], [10.582, 7.793, 22.39], [6.946, 7.918, 13.471], [5.328, 2.494, 20.449], [3.58, 9.159, 20.925], [3.818, 6.58, 18.307], [1.827, 3.782, 16.766], [10.625, 8.961, 18.801], [8.786, 6.003, 16.876], [8.728, 7.365, 18.376], [10.583, 0.098, 22.45], [7.082, 5.346, 22.453], [8.892, 8.676, 16.929], [7.034, 8.812, 15.14], [9.026, 2.309, 18.305], [3.577, 0.096, 22.453], [5.213, 8.645, 17.05], [8.831, 5.025, 20.637], [1.834, 7.747, 20.436], [7.079, 2.539, 22.404], [10.58, 3.91, 20.934], [7.148, 3.333, 18.693], [4.157, 0.596, 15.276], [5.342, 7.57, 18.539], [8.966, 3.538, 16.781], [4.372, 5.671, 15.388], [4.777, 3.255, 13.914], [10.471, 8.274, 14.697], [8.552, 4.978, 13.898], [4.291, 1.594, 13.86], [5.406, 4.866, 14.24], [5.307, 3.83, 16.956], [8.703, 6.747, 13.432]]}, "run_times": ["melt and quench of 2 cells with the learned potential PET-MAD, 64 runs (154 atoms): 1,910 to 7,190 s each on 4 vCPUs (AMD EPYC, Intel Xeon).", "r²SCAN relaxation, 128 runs (154 atoms): 103 to 840 s each on 16 vCPUs (AMD EPYC, Intel Xeon).", "HSE06 single point, 4 runs (154 atoms): 361 to 595 s each on 16 vCPUs (AMD EPYC)."]}